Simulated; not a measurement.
{"formula": "Sc2Ni2Rh4P", "space_group": "I4/mmm", "property": "optical response and colour of a metal", "method": {"name": "r²SCAN", "program": "dft", "known_error": "In our tests on 21 metals, its reflectance near 633 nm missed the measured one by 4 percentage points in the median, but by 19 to 28 in copper, TiN and AuAl₂, and in an earlier test by 38 in VN."}, "notes": ["The spectrum is that of independent particles, without local fields or spin–orbit coupling. The free electrons' damping isn't calculated, but taken as 0.1 eV. The transitions between bands are smeared by 0.1 eV, and their lifetimes, which would smooth peaks and dips, are left out.", "A reflectance is a flat surface's at normal incidence, and the colour is that of its mirror reflection in daylight. They and ε are means over polarisations. The film is free-standing and has that mean ε, and the sunlight is AM1.5G. The sphere is far smaller than the wavelength, and a value for a range is a mean over photon energy. The dip is the lowest clear local minimum from 390 to 750 nm, and its place is only rough.", "These are the figures of the magnetic order that is given, and can change much with that order. The plasma energy and colour can be far off if the moments are false.", "The lowest plasmon is taken as the first energy at which ε₁ rises through zero with an ε₂ under 2, or under 5 if that zero is sharp. The strongest peak of energy loss can lie far higher. Over 8 eV ε₁ often grazes zero, so the plasmon can be many eV wide, and another zero could have counted. Its energy hasn't been tested against measurement."], "caution": "The crystal's structure or ground state is in some doubt; see the notes after the results.", "structure": {"cell": {"a": 5.805, "c": 7.696}, "sites": [["Sc", "4d", 0, 0.5, 0.25], ["Ni", "4e", 0, 0, 0.2717], ["Rh", "8h", 0.2664, 0.2664, 0], ["P", "2a", 0, 0, 0]], "relaxed_in": "r²SCAN", "starting_structure": "a guess, made by putting other elements into another crystal's structure, and relaxing or resizing it with learned potentials"}, "values": {"unscreened_plasma_energy_of_free_electrons_eV": 2.89, "least_unscreened_plasma_energy_over_polarisations_eV": 2.48, "polarisation_of_plasmon_and_onset": "across c", "lowest_plasmon_eV": 12.58, "interband_onset_eV": null, "reflectance_percent": {"450 nm": 50, "550 nm": 59, "633 nm": 61, "650 nm": 61}, "permittivity_at_633_nm": {"ε1": -1.9, "ε2": 29}, "dip_in_reflectance": {"wavelength_nm": 420, "reflectance_percent": 47}, "interband_ε2": {"0.5 eV": 23, "0.75 eV": 18, "1 eV": 31, "1.25 eV": 44, "1.5 eV": 39, "2 eV": 28, "3 eV": 15, "5 eV": 8.8}, "plasmonic_quality_−ε1/ε2_at_633_nm": 0.06, "colour_CIELAB": {"L*": 81, "a*": 0, "b*": 9, "C*": 9}, "sunlight_absorbed_by_an_opaque_piece_percent": 42, "daylight_through_a_10_nm_film_percent": 20, "width_of_hyperbolic_range_eV": 0.0, "absorption_of_a_small_sphere_in_water_um2_per_um3": {"400 to 700 nm": 14, "700 to 1350 nm": 3.1}, "mean_interband_ε2_from_800_to_2500_nm": 31}, "ground_state": {"method": "r²SCAN", "program": "dft", "energy_above_hull_meV_per_atom": 0, "magnetic_order": "ferromagnetic", "kind_of_order_is_decided_in_this_method": false}, "notes_on_the_results": {"notes": ["The free electrons' plasma energy is 2.89 eV (3.1 across c and 2.5 along c). The plasmon is given for light polarised across c, where the crystal conducts best. That polarisation's ε₁ first rises through zero at 0.64 eV, but with an ε₂ of 21 that is too damped to count as a plasmon. The lowest zero that is sharp, or has little loss, is the plasmon at 12.58 eV.", "Up to 8 eV, the mean ε₂ of the transitions between bands has a local peak of 44 at 1.3 eV. For light polarised across c, the ε₂ of the transitions between bands is already over 1 at 0.3 eV, the lowest energy that is looked at, so no onset is given. A clear window, in which it stays under 1 just above the plasmon, is looked for only where the plasmon lies under 5 eV.", "At 633 nm, by axis, ε is 0.52 + 28i across c and −6.6 + 32i along c. Depending on the polarisation, it reflects 59% across c and 65% along c, a contrast of 6 points.", "The absorption of a small sphere of it in water has no strong, clear peak between 0.5 and 5 eV, but rises to 62 μm² per μm³ by 5 eV. The sphere's plasmon needs ε₁ near −3.5 and a small ε₂.", "From 3.75 eV to 4.07 eV, ε₁ is negative for one polarisation and positive for another, and that is the widest of several such stretches. But to count as hyperbolic it has to be larger in size than ε₂ in both, and no such range is 0.05 eV wide. Within that stretch it comes nearest at 3.84 eV, where ε is −1.5 + 12i across c and 1.4 + 11i along c.", "The remaining notes are on the crystal's structure and ground state.", "The magnetic order is undecided, since the lowest states are too close to rank with confidence. DFT often gives a metal weak moments that the real one lacks, so this one's may not be real."]}, "run_times": {"this_property": ["r²SCAN single point with independent-particle optics (9 atoms, 9×9×9 k-mesh, 81 empty bands, k·p interpolation between the k-points, spin-polarised): 30 min on 4 vCPUs (AMD EPYC)."]}}